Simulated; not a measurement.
{"film": "amorphous InGaZnO₄ (cooled at 3 K/ps)", "defect": "one N in place of an O", "series": "N atoms in place of O in amorphous InGaZnO₄ (cooled at 3 K/ps), from site to site", "method": "Plane-wave PAW DFT in our DFT code, at the one k-point (¼, ¼, ¼) and at the film's own fixed lattice. r²SCAN found the structures, with the middle of a smooth cutoff at 330 eV in the searches and then at 540 eV. HSE06, DD-PBE0 and HISS are single points at those structures, at 510 eV. DD-PBE0 has 1/ε∞ = 0.275 of exact exchange, by the film's calculated ε∞, and HISS is a double range-separated hybrid. An even number of electrons was relaxed without spin, and then tested for a lower magnetic state in r²SCAN, but not in the hybrids. \"HSE06, relaxed\" is no single point, but has each structure converged again in HSE06. At each charge DFT relaxed starting structures about the site. Where a first round of those gave a form of the wanted sort, with an even number of electrons, a learned potential proposed more. The lowest form of that sort was taken, which needn't be the lowest in the cell. Where hops were searched, it then settled, step by step, into any lower minimum that it reaches with its charge kept, either over less than 0.2 eV or, if that minimum is no hop away, by a way no higher than its lowest hop. The film wasn't annealed about it. At −1 it's the ion N³⁻ at the chosen O's site, or within 2.5 Å of it. At 0 that N has one hole, and at +1 it's bonded to a neighbouring O, wherever the two then lie. A lone N with two holes, or one that is bonded to several O, wasn't searched. A single hole counts as trapped if two atoms have at least 0.45 of its spin in r²SCAN, by Hirshfeld's moments. r²SCAN tends to spread a hole, and to distort the film too little about it. It may find none where a hybrid would, and the hybrids' single points may bind one too weakly. That, or a missed form, would make the correlation energy U too low. A formation energy has the Fermi level at the same method's conduction edge, counts N from ½N₂ and O from ½O₂ at rest, and has Kumagai and Oba's correction for a charge's images. A level (q/q′) is the Fermi level at which those charges' lowest forms tie. Unless they say otherwise, levels are counted from the same method's conduction edge in the perfect cell, with its atoms at rest, so a positive one is in the band. The valence edge is that cell's highest filled level, and a level under it means that the holes would rather be in the band. Two charges' forms may lie at different places, and what is calculated from both then includes the energy of that move. The edges are from a 2×2×2 mesh through Γ. Electrons that spread over more than a quarter of the atoms are the band's, and give no value. Atoms' charges and spins, lengths and harmonic wavenumbers are r²SCAN's, the last with all but the defect's own atoms held. A free energy adds the ideal gases, those atoms' modes and an O₂'s spin states, less the chosen O's three modes for each O of the film that those atoms include or replace, and no other change in the film's vibrations or edges. To see whether the glass itself had relaxed, each of r²SCAN's forms was undone and relaxed, which can miss a gain. A form one hop away wasn't, and may include one. It's the end of a hop that was recorded, and others may end lower. In, Ga and Zn count as bonded to O, F or N within 2.65, 2.35 and 2.5 Å, and to Cl within 0.35 more. Two anions are bonded within 2.1 Å, or 2.3 with Cl. A metal's count of O leaves out an added O₂. Its bond to O is broken or made if it passes that length by 0.15 Å on both sides. Coordinates are in Å from the middle of the defect's anions, or from the O that has most of a lone hole, as are a form's distances to the chosen site and to other forms. The film's change leaves out any atom that is added or taken out, with its bonds.", "film's_making": "The film is modelled by 8 cubic, periodic and stoichiometric cells of 168 atoms, with no surface and no hydrogen of their own. A learned potential cooled each from a melt, at 3 K/ps from 1,900 to 700 K, at no pressure. r²SCAN relaxed the cells to zero pressure, though a cube keeps a shear stress of about 1 GPa, and aged them: it put a vacancy (neutral, and +2) or a proton at each O, or a hydride beside each metal atom, relaxed, undid that and relaxed again, and kept any form that was over 0.04 eV lower with no O–O or metal–metal bond. A wider search can still find lower ones. A sputtered or ALD film isn't made so, and its structure may differ.", "known_errors": "At 30 sites of ten such defects in three compositions, r²SCAN's search was repeated with up to twice the starts and other random shakes. Of their 55 forms, 51 kept their energy within 0.05 eV. The other four differed by 0.3 to 0.5 eV (20 to 35% of r²SCAN's mean gap), two each way, so a search can miss a lower form. In cells four times as large, relaxed again in r²SCAN at the lower cutoff and with no new search, 55 formation energies moved by 0.13 eV, and 39 levels by 0.12 (root mean squares; both about 9% of that gap). Those of charged added O, of two holes and of two trapped electrons moved by up to 0.5. At the same structures, 16 r²SCAN levels differed in VASP by 0.04 eV, and 47 formation energies by 0.08 (root mean squares; 3 and 6% of that gap). From each method's conduction edge, 27 two-electron levels of added O, and of N, F or Cl in an O's place, lay on average 0.60 eV higher in r²SCAN than in the RPA with G₀W₀'s edge, and 0.42 higher in HSE06 (20 and 14% of G₀W₀'s gap). DD-PBE0's and HISS's differed from the RPA's by 2 and 4% of it (root mean squares).", "lab_check": "No energy or level of this defect in an amorphous film was compared with a measurement, so those and their trends with composition are unchecked. In crystals, the enthalpies of making Zn₃N₂, GaN and InN from their metals' oxides and N₂, with O₂ given off, were compared with measured ones, at 298 K and with r²SCAN's harmonic modes. HSE06's were 8% too low (0.39 eV for each N; a root mean square), which misses our bar of 0.2 eV, DD-PBE0's 8%, r²SCAN's 6% and HISS's 3%. HSE06's changes between metals were off by 22% of the measured changes, within our bar of 50%. In crystalline ZnO, the (0/−1) level's depth under the conduction edge was compared with a measured optical threshold. HSE06's was 45% too shallow (0.95 eV), which misses our bar of 0.3 eV, r²SCAN's 72%, DD-PBE0's 30% and HISS's 27%, though a threshold can overstate a level's depth. There HSE06 puts most of the neutral form's hole on N, as is observed. The level's change between oxides is unchecked. HSE06's gap of amorphous InGaZnO₄ is 21% under measured ones, and DD-PBE0's and HISS's are 8 to 9% over.", "cell": {"atoms": "In24 Ga24 Zn24 O96", "side_Å": 12.88, "film's_density_g/cm³": 5.88}, "site": "cell 5, site 91 (InGaZn), an O that was chosen at random, apart from its cell's others", "that_O_in_the_perfect_film": {"its_metals_(and_how_many_O_each_has)": "Ga at 1.87 Å (4 O), Zn at 2.06 Å (4 O), In at 2.12 Å (5 O)", "Bader_charge_e": -1.29, "electron's_potential_energy_over_the_mean_at_O_eV": -0.02, "atoms_within_3.5_Å_of_it_xyz": "O 0.00 0.00 0.00; Ga -1.60 -0.92 0.32; Zn 0.61 0.91 1.74; In -0.07 1.93 -0.89; O -0.63 2.39 1.16; O -0.91 -2.57 0.73; Zn 0.91 -1.91 1.93; Ga 2.10 -1.53 -1.44; O -0.02 -0.41 2.99; O 0.46 -2.07 -2.21; O -2.24 1.82 -1.07; O -2.69 -0.11 1.61; O 2.38 0.19 -2.08; O 1.77 -2.77 -0.04; O -2.98 -1.16 -0.93; Zn -2.73 1.79 0.87; O 2.20 2.54 -0.79"}, "cell's_gap_eV": {"r²SCAN": 1.35, "HSE06": 2.49, "DD-PBE0": 3.43, "HISS": 3.4, "HSE06, relaxed": 2.57}, "calculated_static_permittivity_in_the_correction": 12.8, "charges": [{"charge": "+1", "starting_structures": "33", "it_is": "N bonded to an O", "bonds": ["O–N at 1.496 Å"], "its_anions": [{"atom": "O", "its_metals_(and_how_many_O_each_has)": "Ga at 1.87 Å (4 O), In at 2.58 Å (5 O)", "Bader_charge_e": -0.87}, {"atom": "N", "its_metals_(and_how_many_O_each_has)": "Ga at 1.99 Å (3 O), Zn at 2.03 Å (3 O), In at 2.18 Å (5 O)", "Bader_charge_e": -0.9}], "from_the_chosen_site_Å": 0.92, "film's_change": {"furthest_move": "O by 1.64 Å", "move_over_0.5_Å": "1 O and 1 Zn", "bonds_broken": "1 Ga–O and 1 Zn–O"}, "atoms_within_3.5_Å_xyz": "O 0.45 -0.12 -0.59; N -0.45 0.12 0.59; In -0.73 2.14 -0.17; Ga 1.35 -1.76 -0.62; Ga -2.13 -0.88 0.93; Zn 0.21 0.94 2.32; O -0.09 -2.43 -1.65; Ga -0.78 -1.18 -2.79; O 1.79 2.58 -0.15; O 1.07 -2.86 0.83; Zn 0.35 -1.83 2.65; O 3.20 -0.16 0.61; O -1.20 2.43 1.90; O -1.63 -2.60 1.33; O -0.41 2.69 -2.11; O -2.85 1.96 -0.39; O -1.97 0.20 -2.89", "its_own_atoms'_wavenumbers_cm⁻¹": [842, 567, 502, 436, 307, 239], "highest_filled_Kohn–Sham_level,_where_it's_over_the_valence_edge_and_lies_at_the_defect,_from_the_conduction_edge_eV": {"HSE06": -2.3, "DD-PBE0": -3.23, "HISS": -3.18, "HSE06, relaxed": -2.19}, "formation_energy_eV": {"r²SCAN": 5.29, "HSE06": 5.45, "DD-PBE0": 5.89, "HISS": 6.09, "HSE06, relaxed": 5.47}, "of_which_the_images'_correction_in_r²SCAN_eV": 0.11, "to_add_for_a_free_energy_eV": {"against": "1 bar of N₂ and 0.2 bar of O₂"}}, {"charge": "0", "starting_structures": "7, of which 1 shared their charge with a band, or had no bond to hold it and 5 spread the hole over many atoms", "its_anions": [{"atom": "N", "its_metals_(and_how_many_O_each_has)": "Ga at 1.92 Å (3 O), Zn at 2.01 Å (3 O), In at 2.14 Å (4 O)", "Bader_charge_e": -1.16, "spin": 0.75}], "atoms_with_at_least_0.1_of_the_hole's_spin": [{"atom": "N", "its_metals_(and_how_many_O_each_has)": "Ga at 1.92 Å (3 O), Zn at 2.01 Å (3 O), In at 2.14 Å (4 O)", "Bader_charge_e": -1.16, "spin": 0.75, "is_the_defect's_own_atom": true}], "from_the_chosen_site_Å": 0.05, "film's_change": {"furthest_move": "Zn by 0.10 Å"}, "atoms_within_3.5_Å_xyz": "N 0.00 0.00 0.00; Ga -1.62 -1.00 0.27; Zn 0.72 0.84 1.67; In -0.04 1.91 -0.98; O -0.59 2.31 1.12; Zn 0.91 -1.93 1.92; O -0.91 -2.64 0.69; O 0.02 -0.42 2.98; O 0.46 -2.05 -2.21; Ga 2.15 -1.59 -1.50; O -2.23 1.82 -1.12; O -2.68 -0.17 1.57; O 2.41 0.15 -2.13; Zn -2.71 1.74 0.81; O 1.79 -2.81 -0.10; O -3.00 -1.21 -0.98; O 2.25 2.52 -0.85", "formation_energy_eV": {"r²SCAN": 4.43, "HSE06": 4.52, "DD-PBE0": 4.53, "HISS": 4.59, "HSE06, relaxed": 4.51}}, {"charge": "−1", "starting_structures": "21", "it_is": "a nitride ion", "its_anions": [{"atom": "N", "its_metals_(and_how_many_O_each_has)": "Ga at 1.94 Å (3 O), Ga at 1.96 Å (3 O), Zn at 2.02 Å (3 O), In at 2.15 Å (4 O)", "Bader_charge_e": -1.59}], "from_the_chosen_site_Å": 0.2, "film's_change": {"furthest_move": "Ga by 0.83 Å", "move_over_0.5_Å": "1 Ga", "bonds_broken": "1 Ga–O"}, "atoms_within_3.5_Å_xyz": "N 0.00 0.00 0.00; Ga -1.71 -0.85 0.31; Ga 1.33 -1.03 -1.00; Zn 0.52 0.93 1.71; In -0.22 1.97 -0.86; Zn 0.74 -1.82 2.01; O -0.80 2.44 1.21; O 0.13 -1.97 -2.14; O -1.23 -2.57 0.72; O 2.15 0.32 -2.00; O 1.50 -2.64 0.06; O -0.16 -0.31 3.07; O -2.41 1.91 -1.04; O -2.81 -0.03 1.63; O -3.16 -1.08 -0.90; O 2.07 2.68 -0.75", "its_own_atoms'_wavenumbers_cm⁻¹": [638, 606, 453], "formation_energy_eV": {"r²SCAN": 3.55, "HSE06": 3.31, "DD-PBE0": 2.93, "HISS": 3.08, "HSE06, relaxed": 3.27}, "of_which_the_images'_correction_in_r²SCAN_eV": 0.11, "to_add_for_a_free_energy_eV": {"against": "1 bar of N₂ and 0.2 bar of O₂", "100 °C": -0.04}}], "between_the_charges'_forms_in_r²SCAN_Å": {"+1 and 0": 1.0, "+1 and −1": 0.8, "0 and −1": 0.2}, "levels_from_the_conduction_edge_eV": {"(+1/−1)": {"r²SCAN": -0.87, "HSE06": -1.07, "DD-PBE0": -1.48, "HISS": -1.51, "HSE06, relaxed": -1.1}, "(+1/0)": {"r²SCAN": -0.86, "HSE06": -0.92, "DD-PBE0": -1.36, "HISS": -1.51, "HSE06, relaxed": -0.96}, "(0/−1)": {"r²SCAN": -0.88, "HSE06": -1.21, "DD-PBE0": -1.59, "HISS": -1.5, "HSE06, relaxed": -1.24}}, "those_levels_over_the_valence_edge_eV": {"(+1/−1)": {"r²SCAN": 0.48, "HSE06": 1.42, "DD-PBE0": 1.95, "HISS": 1.89, "HSE06, relaxed": 1.47}, "(+1/0)": {"r²SCAN": 0.49, "HSE06": 1.56, "DD-PBE0": 2.06, "HISS": 1.89, "HSE06, relaxed": 1.61}, "(0/−1)": {"r²SCAN": 0.47, "HSE06": 1.28, "DD-PBE0": 1.83, "HISS": 1.89, "HSE06, relaxed": 1.33}}, "correlation_energy_U,_the_second_electron's_level_less_the_first's_eV": {"r²SCAN": -0.03, "HSE06": -0.28, "DD-PBE0": -0.23, "HISS": 0.0, "HSE06, relaxed": -0.28}, "stablest_of_these_charges_at_the_conduction_edge,_before_any_hop": {"r²SCAN": "−1", "HSE06": "−1", "DD-PBE0": "−1", "HISS": "−1", "HSE06, relaxed": "−1"}, "those_methods_agree_on_it": true, "formation_energy_of_this_site's_bare_vacancy,_before_any_settling_elsewhere,_by_charge_eV": {"+2": {"r²SCAN": 3.36, "HSE06": 3.59, "DD-PBE0": 4.42, "HISS": 4.54, "HSE06, relaxed": 3.66}, "0": {"r²SCAN": 3.63, "HSE06": 3.41, "DD-PBE0": 3.46, "HISS": 3.71, "HSE06, relaxed": 3.41}}, "energy_of_filling_it_from_½N₂,_with_electrons_at_the_conduction_edge_eV": {"from charge 0 to −1": {"r²SCAN": -0.08, "HSE06": -0.1, "DD-PBE0": -0.53, "HISS": -0.62, "HSE06, relaxed": -0.14}, "from charge +2 to −1": {"r²SCAN": 0.19, "HSE06": -0.28, "DD-PBE0": -1.49, "HISS": -1.45, "HSE06, relaxed": -0.38}}, "note_on_the_runs": "A run of rough relaxations has up to four, with the time of all and the steps of the longest.", "run_times": ["rough r²SCAN relaxations of a search, in our DFT code, 25 runs (168 atoms): 91 to 1,363 s each on 4 vCPUs (AMD EPYC, Intel Xeon).", "relaxations with a learned potential, and not DFT, 2 runs (168 atoms): 6 to 7 s each on one shared H100.", "r²SCAN relaxation and single point, in our DFT code, 4 runs (168 atoms): 194 to 463 s each on 8 vCPUs (AMD EPYC, Intel Xeon).", "single points in HSE06, DD-PBE0, HISS, with the search for lower states, in our DFT code, 3 runs (168 atoms): 46 to 95 s each on one H100.", "HSE06 relaxation and single point, in our DFT code, 3 runs (168 atoms): 25 to 48 s each on one H100.", "r²SCAN force constants by finite differences, in our DFT code, 3 runs (168 atoms): 184 to 983 s each on 8 vCPUs (AMD EPYC, Intel Xeon).", "the molecule N₂ in each method, with its modes, in our DFT code (2 atoms): 189 s on 8 vCPUs (AMD EPYC).", "the molecule O₂ in each method, in our DFT code (2 atoms): 256 s on 8 vCPUs (AMD EPYC).", "rough r²SCAN relaxations of a search, in our DFT code (168 atoms): 42 s on 8 vCPUs (Intel Xeon).", "single points in HSE06, DD-PBE0, HISS, with the search for lower states, in our DFT code (168 atoms): 40 s on one H200.", "HSE06 relaxation and single point, in our DFT code (168 atoms): 27 s on one H200.", "single points in r²SCAN, HSE06, DD-PBE0, HISS, with the search for lower states, in our DFT code (168 atoms): 118 s on one H200.", "single points in HSE06, with the search for lower states, in our DFT code (168 atoms): 39 s on one H200."]}